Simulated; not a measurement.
{"formula": "Nb3IrN", "space_group": "Cmcm", "property": "relaxed structure and formation energy", "method": {"name": "r²SCAN", "program": "dft", "known_error": "On compounds other than oxides and halides in our tests, it missed measured formation enthalpies by 0.06 eV per atom and volumes by 1.6% on average. Its competing phases and elements may have used any of our builds. Put on one zero, their energies agreed within 0.13 meV per atom in nine of ten, but about one magnetic run in fifty ended in another state."}, "notes": ["A learned potential took the relaxation's first steps, and DFT finished it. No distortion of lower symmetry was looked for, except any that an order of spins or orbitals brings, so the crystal may be unstable against one.", "The values with spin–orbit coupling rest on a further run, with no atom moved. All the others leave it out.", "The hull is built from a list of measured and predicted phases of these elements, in the same method. Most of those were relaxed by a learned potential and then loosely by DFT, which in a few left the potential's cell as it was.", "In our tests the cohesive energies of 22 transition metals missed by 0.4 eV per atom on average, and a compound carries its elements' errors in proportion.", "The states at the Fermi level are averaged over about 0.1 eV.", "A label such as Nb1 counts that element's sites, in the structure's order.", "The formation energy is relative to bcc Nb, fcc Ir and N₂ molecules.", "Our list of phases has no other structure of this formula, so none was compared."], "caution": "Some of these results are doubtful; see the notes after them.", "values": {"formation_energy_eV_per_atom": -0.806, "energy_above_hull_meV_per_atom": 62, "cohesive_energy_eV_per_atom": 7.05, "band_gap_eV": 0.0, "states_at_fermi_level_per_eV_per_atom": 0.71, "unenhanced_sommerfeld_coefficient_mJ_per_K2_per_mol_of_atoms": 1.68, "density_g_per_cm3": 10.96, "volume_Å3_per_atom": 14.7, "magnetic_order": "none", "formation_energy_with_spin_orbit_eV_per_atom": -0.81, "band_gap_with_spin_orbit_eV": 0.0, "states_at_fermi_level_with_spin_orbit_per_eV_per_atom": 0.71, "dimensions_of_bonding": 3, "is_polar": false, "nearest_neighbours_Å": {"Nb–N": 2.14, "Nb–Ir": 2.71}, "neighbours": {"Nb1": "2 N at 2.19 Å (158° apart), 3 Ir (2 at 2.76 and 1 at 3.24 Å) and 10 Nb (4 at 2.98, 2 at 3.09 and 4 at 3.15 Å)", "Nb2": "2 N at 2.14 Å (92° apart), 3 Ir (2 at 2.71 and 1 at 2.86 Å) and 10 Nb at 2.97 to 3.50 Å", "Ir": "9 Nb (8 at 2.71 to 2.86 and 1 at 3.24 Å) and 2 Ir at 3.09 Å", "N": "6 Nb (4 at 2.14 and 2 at 2.19 Å) [NNb₆ octahedron, angles 87 to 93°]"}, "lowest_mixture_of_other_formulas": [{"formula": "Nb2N", "space_group": "P-31m", "share_of_atoms": 0.6, "formation_energy_eV_per_atom": -1.052, "structure_is_from": "the Materials Project"}, {"formula": "NbIr", "space_group": "Cmcm", "share_of_atoms": 0.4, "formation_energy_eV_per_atom": -0.59}], "energy_above_that_mixture_meV_per_atom": 62}, "structure": {"cell": {"a": 3.088, "b": 11.053, "c": 8.612}, "sites": [["Nb", "4c", 0, 0.0384, 0.25], ["Nb", "8f", 0, 0.3707, 0.0468], ["Ir", "4c", 0, 0.7455, 0.25], ["N", "4a", 0, 0, 0]], "relaxed_in": "r²SCAN", "before_relaxation": {"source": "a calculated one from the Alexandria database", "space_group": "Cmcm", "cell": {"a": 3.089, "b": 11.178, "c": 8.689}, "sites": [["Nb", "4c", 0, 0.0379, 0.25], ["Nb", "8f", 0, 0.3702, 0.0448], ["Ir", "4c", 0, 0.746, 0.25], ["N", "4a", 0, 0, 0]]}}, "notes_on_the_results": {"notes": ["In a separate calculation of its elastic constants at 0 K, a strain lowered the structure's energy, so it came out mechanically unstable. These values are for it undistorted.", "No lower state came from starting with parallel or opposed spins."]}, "run_times": {"relaxation_and_ground_state": ["The learned potential PET-MAD, first guess at the structure, which DFT may not use (10 atoms): 13 s on 4 vCPUs (AMD EPYC).", "r²SCAN single point, 8 runs (10 atoms): from 15 s (240 k-points, light settings) to 44 s (80 k-points, spin-polarised) on 4 vCPUs (Intel Xeon), summing to 4.0 min.", "r²SCAN single point, 4 runs (20 atoms, spin-polarised, light settings): from 11 s to 17 s (both of those: 120 k-points) on 16 vCPUs (AMD EPYC), summing to 53 s.", "r²SCAN relaxation, 2 runs (10 atoms): 11 s (288 k-points, 7 steps) and 20 s (648 k-points, 4 steps) on 16 vCPUs.", "r²SCAN single point with band energies (10 atoms, 432 k-points, bands at 286 k-points): 12 s on 16 vCPUs (AMD EPYC).", "r²SCAN single point with density of states (10 atoms, 144 k-points, 1,152-point k-mesh for the density of states): 12 s on 16 vCPUs (Intel Xeon).", "r²SCAN+SOC single point with density of states (10 atoms, 144 k-points, 1,152-point k-mesh for the density of states): 21 s on 16 vCPUs (AMD EPYC).", "Together these used 51 vCPU-minutes."]}}